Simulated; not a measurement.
{"formula": "TbCo3B2", "space_group": "P6/mmm", "property": "surface energy and work function", "of": {"face": "(1 1 -2 0)", "terminations": ["2 Co, with TbCoB2 at 1.26 Å beneath it as cut", "TbCoB2, with 2 Co at 1.26 Å beneath it as cut"]}, "method": {"name": "r²SCAN on a slab", "program": "our DFT code", "known_error": "In our r²SCAN tests on four faces of Fe and Ni, work functions were 0.25 to 1.0 eV too low, and Fe's mean surface energy matched measurement; other magnets' are untested."}, "notes": ["The surface stress is rough: in our test on one face of a metal, it went from 0.8 to 1.9 N/m with the mesh and the thickness.", "The moments are sizes, for each element's outermost atoms, however deep those lie. Each is within a sphere whose radius is about 0.4 of its atom's shortest bond, so a change in that bond at the face changes the value by that alone.", "The slab's two sides differ, so its energy and stress are their means, and any pair of numbers is in the order of the terminations.", "The slab is bare and stoichiometric. A learned potential (PET-OMat) chose its cut and starting positions, from which r²SCAN relaxed it, with its middle held. A reconstruction may have been missed, and no other thickness was tried.", "The remaining notes are on the crystal's structure and ground state.", "Tb is calculated as trivalent, with its 4f electrons held in the core, so their moment and levels are left out. Its PAW file is pslibrary's, regenerated with an added f projector that was set by agreement with VASP.", "r²SCAN puts the magnetic metals Cr, Fe and Co too low in energy beside many of their compounds, so one that has been made can seem unstable, most of all where that element is among its competing phases.", "r²SCAN can give a metal moments that are too large, or that the real one lacks, and can choose the wrong order."], "caution": "Some of these results are doubtful; see the notes after them.", "structure": {"cell": {"a": 5.037, "c": 2.938}, "sites": [["Tb", "1a", 0, 0, 0], ["Co", "3g", 0.5, 0, 0.5], ["B", "2c", "1/3", "2/3", 0]], "relaxed_in": "r²SCAN", "starting_structure": "a measured one from the Crystallography Open Database", "slab": {"atoms": 72, "thickness_A": 15.1, "surface_cell": {"a": 5.88, "b": 8.73, "gamma": 90.0}}}, "values": {"mean_surface_energy_J_per_m2": 2.84, "work_function_eV": [4.2, 3.16], "mean_tensile_surface_stress_averaged_over_directions_N_per_m": -1.8, "outer_atoms_move_out_from_slab_middle_A": [{"Co": -0.01}, {"Tb": -0.17, "B": {"least": -0.59, "greatest": -0.27}, "Co": -0.17}], "moment_within_spheres_of_topmost_atoms_μB": [{"Co": 1.74}, {"Co": 0.88}], "their_moment_within_spheres_in_the_crystal_μB": [{"Co": 0.62}, {"Co": 0.57}]}, "ground_state": {"method": "r²SCAN", "program": "our DFT code", "energy_above_hull_meV_per_atom": 27, "magnetic_order_without_4f_moments": "antiferromagnetic"}, "notes_on_the_results": {"notes": ["Those differ slightly, which adds to the error of any difference between the runs, and can by itself fail a check.", "Relaxing forms new B–B bonds of 1.84 Å, and doubles the face's cell.", "The final run leaves forces of up to 0.21 eV/Å, so the slab isn't fully relaxed.", "The slab was started in the crystal's magnetic order, and no other was tried, but the spins of some Co atoms near a face turned over.", "The cut breaks 31.2 Tb–Co (2.91 to 2.92 Å), 15.6 Co–B (2.07 Å), 15.6 Co–Co (2.52 Å) and 15.6 Tb–B (2.90 to 2.91 Å) bonds per nm², for the two new faces together.", "Another cut of this face gives 2.82 J/m²."]}, "run_times": {"this_property": ["The learned potential PET-OMat, first guess at the structure, which DFT may not use (12 atoms): 9 s on 4 vCPUs (AMD EPYC).", "The learned potential PET-OMat, screening and relaxations of candidate slabs, 5 runs: from 32 s (at most 123 atoms, 1 face) to 3.2 min (at most 96 atoms, 10 faces) on 16 vCPUs, summing to 6.8 min.", "Our DFT code, r²SCAN relaxation in a fixed cell, 4 runs (spin-polarised, cell with vacuum): from 2.6 min (48 atoms, 40 k-points, 5 steps) to 7.8 min (48 atoms, 40 k-points, 6 steps) on 16 vCPUs (AMD EPYC), summing to 17 min.", "Our DFT code, r²SCAN single point, 9 runs (spin-polarised): from 25 s (12 atoms, 1,771 k-points) to 8.6 min (48 atoms, 77 k-points, cell with vacuum) on 16 vCPUs (AMD EPYC), summing to 34 min.", "Our DFT code, r²SCAN relaxation in a fixed cell (72 atoms, 35 k-points, spin-polarised, cell with vacuum, 9 steps): 3.4 h on 16 vCPUs (AMD EPYC).", "Together these used 69 vCPU-hours.", "These runs were for 5 cuts of its faces together."]}}